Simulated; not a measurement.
{"molecule": "SiH2F(NsBu2)", "what": "The cross section and rate for the ionisation of (di-sec-butylamino)fluorosilane by electrons, with its polarisability, in the gas", "formula": "C8H20FNSi", "ligands": {"NsBu2": "di-sec-butylamido"}, "about": "Each species is calculated as one molecule in vacuum, in its lowest form found. Molecules are chosen to fill series, and some have never been made.", "series": ["The ions of SiH2FX, in the gas"], "method": {"structure": "The lowest form found of the neutral, a singlet, from starts that the learned potential OrbMol-v2 proposed. It was relaxed in ωB97X-D3(BJ), in PySCF.", "cross_section": "The binary-encounter-Bethe (BEB) model of Kim and Rudd (Phys. Rev. A 50, 3954), a formula with no fitted constant, on the binding and kinetic energies of Hartree–Fock orbitals from PySCF 2.15.1. Those are in def2-TZVP. The level with the largest share (99%) of the orbital that ωB97X-D3(BJ)'s ion lacks is moved to ωB97M-V's vertical ionisation energy, as is any that lies above that, and the others keep Hartree–Fock's energies, which are often too deep. The rates depend strongly on those levels, so they're rougher than the peak. It's the total over all the ions that a collision gives, but leaves out excitation followed by autoionisation. Orbitals of like energies are listed together. Atoms beyond Ne have that basis uncontracted, and SBKJC core potentials, after Huo and Kim (Chem. Phys. Lett. 319, 576). Ionisation from those cores is left out.", "on_G₀W₀'s_levels": "The same sum, on ωB97X-D3(BJ)'s orbitals in that basis, with their binding energies from PySCF's G₀W₀ (density-fitted, by analytic continuation), and with no level moved. Each estimates a band of the photoelectron spectrum, without spin–orbit coupling, though beyond about 20 eV a real band often breaks up into satellites. Levels that DFT puts deeper than 40 eV only keep DFT's energies, and are marked so. A level's make-up is Löwdin's, in the free atoms' orbitals.", "dipole_and_polarisability": "ωB97M-V without its VV10 term, in PySCF, with all electrons in x2c-TZVPPall and diffuse functions. The polarisability is the electronic part alone, from the dipole in small static fields."}, "checks_against_measurements": ["On 13 measured peak cross sections of main-group molecules (etchants, CO2 and halides of Si, Ga, Ge and Sn), BEB on Hartree–Fock's levels is off by a mean of 1.54 Å² (20.6%), and it misses the limits that were set beforehand (20% in values, 50% in their differences, and 85% of those with the right sign). Its mean signed error is -9.8%, and its largest is 3.71 Å². Its differences between related molecules are 38% off, and 10 of the 11 that are clearly not zero have the right sign. On those 13, BEB on G₀W₀'s levels is off by 22.7%, and misses the limits too. On 7 more (alcohols, oxides of nitrogen and C2H2), which are too few to judge, the two are off by 12.5% and 20.6%, or 16.1% and 19.5% with a rough value for SiMe4.", "The rates, and the cross sections away from the peak, aren't checked.", "On 240 measured photoelectron bands up to 20 eV, of 50 small closed-shell molecules with no metal (matched in order), G₀W₀ is off by a mean of 0.24 eV (1.6%) and at most 1.0 eV, which passes the limit of 3% that was set beforehand. On 58 measured first bands of closed shells, many with heavy atoms, G₀W₀ is off by a mean of 0.15 eV (1.3%) and at most 0.5 eV, which passes the limit of 3% that was set beforehand. Radicals' aren't checked.", "On 16 measured polarisabilities (of hydrides, halides, three metallocenes and OsO4), ωB97M-V is off by a mean of 0.31 Å³ (3.6%), which passes the limit of 6% that was set beforehand, as do its trends. It had no case like this one, so this counts as unchecked."], "vertical_ionisation_energy_eV": {"ωB97M-V": 8.47, "PBE0-D3(BJ)": 8.26, "r²SCAN-D4": 8.14, "B2GP-PLYP-D3(BJ)": 8.44}, "Hartree–Fock_orbitals_[binding_eV,kinetic_eV,electrons]": [[9.9, 45.5, 2, "moved to the ionisation energy"], [12.1, 33.1, 2], [12.6, 34.0, 4], [12.9, 25.8, 2], [13.0, 31.8, 2], [13.4, 31.9, 4], [13.7, 31.4, 2], [14.3, 30.2, 4], [14.7, 29.7, 4], [15.3, 27.4, 2], [15.9, 27.4, 4], [16.1, 31.6, 2], [16.6, 34.6, 2], [16.8, 25.5, 2], [17.2, 46.0, 2], [17.7, 66.1, 4], [18.4, 34.3, 2], [19.8, 51.2, 2], [21.2, 36.6, 2], [21.9, 33.1, 2], [23.4, 35.6, 2], [23.9, 35.3, 2], [26.6, 36.2, 4], [28.1, 37.7, 2], [29.4, 35.6, 2], [33.0, 43.6, 2], [42.5, 102.5, 2], [305.6, 435.9, 16], [422.8, 601.8, 2], [714.6, 1013.4, 2]], "BEB_cross_section_Å²": {"10 eV": 0.241, "12 eV": 0.553, "15 eV": 2.25, "20 eV": 7.72, "30 eV": 16.6, "50 eV": 24.5, "70 eV": 26.5, "100 eV": 26.1, "200 eV": 21.0, "500 eV": 12.4, "1000 eV": 7.55}, "its_peak": {"eV": 78, "Å²": 26.6}, "BEB_rate_coefficient_for_Maxwellian_electrons_m³_per_s": {"kT = 2 eV": {"value": 4.5e-16, "with_the_methods'_highest_and_lowest_ionisation_energies": [4.5e-16, 5.1e-16]}, "kT = 3 eV": {"value": 3.8e-15, "with_the_methods'_highest_and_lowest_ionisation_energies": [3.8e-15, 4.1e-15]}, "kT = 5 eV": {"value": 2.8e-14, "with_the_methods'_highest_and_lowest_ionisation_energies": [2.8e-14, 2.9e-14]}, "kT = 10 eV": {"value": 1.6e-13, "with_the_methods'_highest_and_lowest_ionisation_energies": [1.6e-13, 1.6e-13]}}, "on_G₀W₀'s_levels": {"G₀W₀_levels_[binding_eV,kinetic_eV,electrons,make-up]": [[8.8, 47.0, 2, "65% N 2p, 21% C 2p"], [11.3, 34.4, 2, "40% H 1s, 40% C 2p"], [11.8, 34.4, 4, "56% C 2p, 34% H 1s"], [12.1, 31.4, 2, "49% H 1s"], [12.2, 33.1, 2, "59% C 2p, 33% H 1s"], [12.6, 33.2, 4, "58% C 2p, 32% H 1s"], [12.9, 35.5, 2, "47% C 2p, 33% H 1s"], [13.4, 32.3, 4, "55% C 2p, 33% H 1s"], [13.8, 32.1, 4, "57% C 2p, 31% H 1s"], [14.3, 31.8, 2, "56% C 2p, 31% H 1s"], [14.8, 31.8, 2, "60% C 2p, 27% H 1s"], [14.8, 44.7, 2, "43% C 2p, 28% F 2p"], [14.9, 37.5, 2, "55% C 2p, 21% H 1s"], [15.3, 54.3, 4, "52% F 2p, 20% C 2p"], [15.6, 26.4, 2, "64% C 2p, 26% H 1s"], [15.6, 34.3, 2, "49% C 2p"], [16.0, 41.2, 2, "41% C 2p"], [16.8, 34.6, 2, "50% C 2p"], [17.8, 39.8, 2, "29% C 2p, 23% H 1s"], [19.1, 34.7, 2, "24% H 1s, 22% C 2p"], [19.7, 33.0, 2, "29% C 2p, 29% H 1s"], [20.8, 36.4, 2, "39% C 2s, 31% H 1s"], [21.2, 36.1, 2, "39% C 2s, 30% H 1s"], [23.3, 37.1, 4, "50% C 2s, 27% H 1s"], [24.3, 38.6, 2, "49% C 2s, 22% H 1s"], [25.4, 36.4, 2, "62% C 2s, 20% H 1s"], [28.0, 44.0, 2, "37% N 2s, 32% C 2s"], [36.4, 102.6, 2, "87% F 2s"], [279.7, 435.5, 16, "99% C 1s", "DFT's"], [391.7, 601.3, 2, "100% N 1s", "DFT's"], [673.0, 1012.8, 2, "100% F 1s", "DFT's"]], "BEB_cross_section_Å²": {"10 eV": 0.171, "12 eV": 0.545, "15 eV": 3.13, "20 eV": 9.69, "30 eV": 19.7, "50 eV": 27.9, "70 eV": 29.8, "100 eV": 29.1, "200 eV": 23.2, "500 eV": 13.7, "1000 eV": 8.29}, "its_peak": {"eV": 76, "Å²": 29.9}, "BEB_rate_coefficient_for_Maxwellian_electrons_m³_per_s": {"kT = 2 eV": 5.2e-16, "kT = 3 eV": 4.7e-15, "kT = 5 eV": 3.4e-14, "kT = 10 eV": 1.9e-13}, "agreement": "Its first level, at 8.78 eV, is 4% above ωB97M-V's vertical ionisation energy. Its peak is 12% above that on Hartree–Fock's levels, and its rate at kT = 3 eV is 24% above theirs."}, "in_ωB97M-V": {"dipole_moment_D": 2.23, "mean_polarisability_Å³": 19.5}, "atoms_in_ωB97X-D3(BJ)_Å": "Si 0.000 0.000 0.000; H -0.260 0.964 1.093; H 0.553 0.639 -1.216; F 1.195 -0.946 0.536; C -0.713 -3.259 -3.247; C -0.489 -2.401 -2.003; C -1.670 -1.486 -1.644; C -1.995 -0.477 -2.750; N -1.445 -0.814 -0.352; C -2.475 -0.982 0.686; C -3.834 -0.441 0.235; C -2.580 -2.428 1.198; C -1.311 -2.933 1.878; H 0.118 -3.967 -3.389; H -1.642 -3.848 -3.160; H -0.788 -2.650 -4.162; H 0.419 -1.786 -2.139; H -0.290 -3.050 -1.135; H -2.549 -2.139 -1.519; H -2.288 -0.981 -3.684; H -1.121 0.159 -2.965; H -2.822 0.177 -2.440; H -2.146 -0.364 1.540; H -4.561 -0.490 1.061; H -4.247 -1.025 -0.603; H -3.746 0.608 -0.087; H -3.424 -2.475 1.907; H -2.855 -3.095 0.362; H -1.441 -3.962 2.249; H -0.452 -2.926 1.191; H -1.045 -2.299 2.740", "run_times": ["ωB97X-D3(BJ) relaxations of a neutral species, with its vibrations, and its single points in four functionals and with spin–orbit coupling, and its ions at that structure, its Hartree–Fock orbitals and its dipole in small fields, in PySCF (31 atoms): 1,255 s on 16 vCPUs (AMD EPYC).", "ωB97X-D3(BJ) single points of a neutral and its cation, with the neutral's Hartree–Fock orbitals and G0W0 levels, in PySCF (31 atoms): 287 s on 16 vCPUs (Intel Xeon)."]}